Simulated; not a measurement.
{"formula": "ZrTi2N", "space_group": "Cmmm", "property": "surface energy and work function", "of": {"face": "(1 1 0)", "termination": "half a plane of Zr, with Ti at 1.39 Å beneath it as cut"}, "method": {"name": "r²SCAN on a slab", "program": "dft", "known_error": "In our r²SCAN tests, work functions were 0.2 eV too low on average and up to 0.7 (37 faces of 16 crystals), and five elements' mean surface energies within 21% of measurement; compounds' are untested."}, "notes": ["The surface stress is rough: in our test on one face of a metal, it went from 0.8 to 1.9 N/m with the mesh and the thickness.", "The cut leaves half of one plane on each side, and a face that ends in a whole plane can have very different values.", "The cut breaks 40.5 Zr–Ti (3.10 to 3.26 Å), 6.8 Ti–Ti (2.78 Å) and 6.8 Zr–N (2.33 Å) bonds per nm², for the two new faces together.", "The slab is bare and stoichiometric. A learned potential (PET-OMat) chose its cut and starting positions, from which r²SCAN relaxed it. A reconstruction may have been missed, and no other thickness was tried."], "structure": {"cell": {"a": 4.665, "b": 8.489, "c": 3.058}, "sites": [["Zr", "2a", 0, 0, 0], ["Ti", "4j", 0, 0.3394, 0.5], ["N", "2b", 0.5, 0, 0]], "relaxed_in": "r²SCAN", "starting_structure": "a calculated one, made by putting other elements into a structure from the Materials Project or the Crystallography Open Database and relaxing it with the learned potential PET-OMat", "slab": {"atoms": 32, "thickness_A": 16.4, "surface_cell": {"a": 3.06, "b": 9.69, "gamma": 90.0}}}, "values": {"surface_energy_J_per_m2": 2.34, "work_function_eV": 3.59, "tensile_surface_stress_averaged_over_directions_N_per_m": 1.6, "outer_atoms_move_out_from_slab_middle_A": {"Zr": -0.25}}, "ground_state": {"method": "r²SCAN", "program": "dft", "energy_above_hull_meV_per_atom": 0, "magnetic_order": "none"}, "notes_on_the_results": {"notes": ["Another cut of this face gives 2.38 J/m², as the mean of its two sides."]}, "run_times": {"this_property": ["The learned potential PET-OMat, first guess at the structure, which DFT may not use (4 atoms): 9 s on 4 vCPUs (Intel Xeon).", "The learned potential PET-OMat, screening and relaxations of candidate slabs, 3 runs (at most 112 atoms): from 26 s (1 face) to 86 s (13 faces) on 16 vCPUs, summing to 2.5 min.", "r²SCAN relaxation in a fixed cell (28 atoms, 60 k-points, cell with vacuum, 4 steps): 24 s on 16 vCPUs (AMD EPYC).", "r²SCAN single point (28 atoms, 126 k-points, cell with vacuum): 28 s on 16 vCPUs (AMD EPYC 9R45).", "r²SCAN single point, 2 runs (4 atoms): 37 s (3,456 k-points) and 50 s (3,528 k-points) on 4 vCPUs.", "r²SCAN relaxation in a fixed cell, 3 runs (cell with vacuum, 5 steps): from 20 s (16 atoms, 96 k-points) to 66 s (32 atoms, 48 k-points) on 16 vCPUs (Intel Xeon), summing to 2.1 min.", "r²SCAN single point, 4 runs: from 13 s (8 atoms, 1,728 k-points) to 44 s (16 atoms, 216 k-points, cell with vacuum) on 16 vCPUs, summing to 1.9 min.", "r²SCAN single point (4 atoms, 3,456 k-points): 46 s on 4 vCPUs (Intel Xeon).", "Together these used 2.1 vCPU-hours.", "These runs were for 4 cuts of its faces together."]}}